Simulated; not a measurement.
{"material": "amorphous Zr₃₈Ta₃₆Si₂₆ oxide", "family": "amorphous high-κ oxides", "design": {"base": "Ta", "second": "Si", "second_percent": 26, "third": "Zr", "third_percent": 38, "fourth": null, "fourth_percent": 0, "nitrogen": 0}, "nominal_atomic_percent": {"O": 68.55, "Si": 8.18, "Ta": 11.32, "Zr": 11.95}, "method": "One cell of this glass, which learned potentials quenched from the melt and DFT then relaxed. One cell's values scatter about the glass's. Springs kept the hot anions from pairing. So fast a quench leaves more disorder than a real glass has, and the composition may really crystallise or unmix. VASP then calculated the cells in r²SCAN+rVV10 at one k-point, without spin. A cell counts as relaxed if no force is over 0.15 eV/Å. A learned potential proposes how the ions follow a strain or a field, and directions in which it slides are pinned. That can leave one cell's modulus a fifth too high. The moduli are Voigt's averages, an upper bound. Neighbours are counted within 1.32 times the cation's usual distance to its three nearest anions, and their means are over the cations. The mean bond length averages each kind of bond's median. The formation energy is from the elements' crystals and molecules, whose runs had their own cutoff and k-meshes, with no correction. The electrons' responses are plain r²SCAN's. The spectrum is of independent electrons on a finer mesh, with the empty bands raised by HSE06's shift. Tauc's line is fitted where α is 30,000 to 200,000 per cm, and no gap is given where it ends well below the cells' lowest transitions. The index is at 633 nm, from ε∞ in a finite field, with that spectrum's dispersion.", "check_against_measurements": {"summary": "Against measurements on dense films and bulk glasses of oxides and oxynitrides, this method's mean error, and its root-mean-square error in a change, were: density 1% low and 5% (45 cases); Young's modulus 18% low and 21% (29 cases); index 1% high and 3% (34 cases); dielectric constant κ 3% low and 37% (76 cases); Tauc gap 13% low and 23% (31 cases, and 1 with no value). Over amorphous materials of all sorts, they were 1% high and 2% for 50 bond lengths, and 1% high and 13% for 53 coordination numbers. No formation energy or thermal conductivity was compared.", "properties": {"density": {"bar": "met", "least_change_taken_as_resolved": "12%"}, "Young's modulus": {"bar": "missed, with an error in a change of 21% (23% among films), against a bar of 11% and 64% for predicting no change", "least_change_taken_as_resolved": "26%"}, "refractive index": {"bar": "missed, with an error in a change of 4.1% among films, against a bar of 3.5% and 19% for predicting no change", "least_change_taken_as_resolved": "7%"}, "dielectric constant κ": {"bar": "missed, with an error in a change of 37% (45% among films), against a bar of 15% and 90% for predicting no change", "least_change_taken_as_resolved": "57%"}, "Tauc gap": {"bar": "missed, with an error in a change of 23%, against a bar of 9% and 39% for predicting no change", "least_change_taken_as_resolved": "26%"}, "mean bond length": {"bar": "missed, with an error in a change of 2.7% among films, against a bar of 2% and 22% for predicting no change", "least_change_taken_as_resolved": "4%"}, "mean coordination number": {"bar": "missed, with an error in a change of 13% (15% among films), against a bar of 10% and 69% for predicting no change", "least_change_taken_as_resolved": "17%"}}}, "known_limit": "In the comparison with measurements, five of nine films with much La or Zr had a calculated κ of 1.6 to 1.8 times the measured one, though two of LaLuO₃ had a third too little. So a rise in κ that comes from adding either may not be real.", "atoms_in_the_cell": {"O": 67, "Si": 9, "Ta": 10, "Zr": 12}, "density_g_per_cm3": 5.353, "mean_coordination": 5.258, "mean_bond_length_angstrom": 1.956, "formation_energy_ev_per_atom": -3.201, "static_dielectric_constant": 14.25, "refractive_index": 1.948, "tauc_gap_ev": 4.998, "electronic_dielectric_constant": 3.675, "hse06_gap_between_levels_at_gamma_ev": 4.774, "failures": ["It gave no elastic constants. They came out unstable, which this method's noise can cause."], "structure_from_the_learned_potential": {"cubic_cell_side_angstrom": 10.993, "positions_angstrom": {"O": [[6.112, 4.402, 7.02], [9.055, 5.186, 3.093], [0.336, 2.757, 8.101], [6.916, 8.598, 0.916], [9.96, 1.4, 4.792], [0.752, 9.45, 4.534], [4.578, 7.335, 0.651], [3.049, 7.391, 5.26], [6.631, 5.969, 1.236], [5.594, 7.872, 3.041], [5.524, 7.166, 6.925], [8.791, 9.822, 10.952], [9.609, 3.976, 0.791], [7.506, 10.21, 3.389], [6.874, 0.724, 10.107], [0.288, 8.135, 7.167], [1.505, 4.192, 1.792], [2.578, 8.768, 7.797], [9.997, 4.424, 5.429], [5.347, 0.575, 4.086], [0.294, 9.818, 9.69], [8.466, 2.019, 2.63], [7.542, 3.761, 4.962], [5.45, 5.836, 9.184], [6.006, 3.764, 2.697], [3.409, 4.922, 3.668], [9.395, 7.853, 3.342], [2.179, 2.008, 5.888], [2.441, 8.26, 10.467], [6.907, 3.325, 0.19], [1.21, 4.604, 6.626], [7.476, 0.574, 5.711], [9.085, 9.395, 6.497], [3.642, 4.98, 6.469], [1.542, 10.854, 0.937], [10.638, 8.669, 1.117], [0.734, 6.675, 4.862], [4.996, 9.892, 8.932], [4.426, 1.112, 7.13], [7.73, 5.97, 7.883], [7.67, 8.626, 8.748], [2.285, 0.355, 8.804], [5.985, 9.437, 5.425], [10.642, 1.713, 10.602], [3.673, 4.513, 0.177], [4.629, 2.858, 5.336], [0.062, 2.089, 2.499], [1.607, 6.28, 8.773], [2.985, 10.161, 5.926], [2.252, 2.249, 0.154], [9.198, 0.329, 8.441], [1.033, 4.248, 10.338], [2.687, 10.889, 3.23], [5.383, 2.932, 9.291], [1.35, 3.903, 4.332], [2.839, 3.619, 8.763], [10.211, 7.723, 9.578], [4.168, 9.935, 0.75], [2.442, 8.3, 2.054], [8.876, 2.719, 7.118], [10.022, 10.749, 2.657], [8.787, 6.645, 5.793], [4.909, 1.643, 0.571], [5.888, 5.919, 4.649], [0.086, 0.614, 6.803], [3.14, 2.341, 2.968], [9.975, 5.298, 8.012]], "Si": [[3.411, 8.507, 0.783], [6.043, 2.034, 10.511], [6.591, 10.721, 4.637], [5.945, 7.434, 1.561], [9.801, 1.293, 3.178], [10.158, 9.045, 10.61], [2.605, 3.623, 10.382], [2.377, 3.758, 3.045], [6.107, 5.928, 7.72]], "Ta": [[0.175, 3.032, 0.83], [1.64, 8.626, 5.85], [9.153, 0.239, 6.599], [9.859, 6.317, 4.324], [3.63, 10.568, 7.862], [2.348, 5.422, 5.255], [1.301, 8.076, 9.017], [8.494, 4.382, 6.585], [5.776, 4.104, 4.487], [0.635, 4.626, 8.418]], "Zr": [[7.974, 3.836, 2.049], [0.181, 0.8, 8.922], [9.042, 7.682, 7.689], [5.542, 4.886, 10.857], [6.736, 9.741, 10.059], [8.657, 9.279, 2.133], [3.509, 1.006, 4.739], [3.271, 0.764, 1.365], [5.144, 7.723, 5.022], [0.347, 2.617, 5.939], [4.387, 3.178, 7.441], [1.079, 9.727, 2.422]]}}, "structure_relaxed_by_dft": {"cubic_cell_side_angstrom": 10.947, "positions_angstrom": {"O": [[6.08, 4.36, 6.998], [9.099, 5.13, 3.022], [0.326, 2.737, 8.048], [6.831, 8.725, 1.012], [9.936, 1.378, 4.761], [0.689, 9.42, 4.512], [4.585, 7.258, 0.779], [3.03, 7.32, 5.249], [6.716, 6.153, 1.45], [5.463, 8.038, 3.165], [5.37, 7.085, 7.051], [8.79, 9.75, 10.917], [9.489, 3.945, 0.716], [7.556, 10.107, 3.516], [6.979, 0.772, 10.24], [0.268, 8.11, 7.153], [1.47, 4.203, 1.758], [2.59, 8.701, 7.734], [9.937, 4.39, 5.376], [5.327, 0.472, 4.018], [0.313, 9.742, 9.64], [8.392, 1.998, 2.622], [7.447, 3.845, 4.835], [5.515, 5.676, 9.303], [5.906, 3.921, 2.569], [3.439, 4.877, 3.604], [9.379, 7.804, 3.332], [2.202, 2.021, 5.858], [2.472, 8.153, 10.426], [6.743, 3.436, 0.119], [1.2, 4.594, 6.563], [7.429, 0.665, 5.714], [9.017, 9.378, 6.462], [3.676, 4.892, 6.369], [1.536, 10.76, 0.873], [10.616, 8.588, 1.128], [0.738, 6.673, 4.863], [5.034, 9.931, 8.906], [4.411, 0.986, 6.869], [7.674, 5.954, 7.826], [7.663, 8.588, 8.748], [2.328, 0.358, 8.7], [6.002, 9.45, 5.61], [10.582, 1.685, 10.562], [3.637, 4.471, 0.186], [4.674, 2.809, 5.217], [0.049, 2.12, 2.476], [1.642, 6.226, 8.682], [3.014, 10.023, 5.82], [2.205, 2.226, 0.119], [9.163, 0.338, 8.435], [1.021, 4.236, 10.265], [2.64, 10.838, 3.184], [5.387, 2.552, 8.998], [1.351, 3.889, 4.282], [2.851, 3.58, 8.687], [10.197, 7.633, 9.552], [4.149, 9.849, 0.763], [2.402, 8.21, 2.076], [8.807, 2.702, 7.027], [9.999, 10.726, 2.602], [8.728, 6.611, 5.743], [4.848, 1.65, 0.498], [5.85, 6.01, 4.662], [0.098, 0.593, 6.775], [3.123, 2.316, 2.905], [9.908, 5.266, 7.937]], "Si": [[3.38, 8.429, 0.817], [6.01, 2.053, 10.415], [6.579, 10.669, 4.691], [5.922, 7.562, 1.728], [9.755, 1.301, 3.149], [10.142, 8.957, 10.573], [2.6, 3.59, 10.296], [2.367, 3.733, 2.984], [6.046, 5.844, 7.789]], "Ta": [[0.141, 3.045, 0.792], [1.595, 8.564, 5.797], [9.104, 0.273, 6.582], [9.84, 6.259, 4.301], [3.655, 10.462, 7.774], [2.365, 5.385, 5.212], [1.315, 8.014, 8.974], [8.397, 4.376, 6.52], [5.654, 4.203, 4.396], [0.618, 4.609, 8.355]], "Zr": [[7.944, 3.829, 2.053], [0.213, 0.783, 8.891], [8.992, 7.653, 7.652], [5.476, 5.076, 0.195], [6.754, 9.77, 10.058], [8.644, 9.249, 2.153], [3.524, 0.976, 4.691], [3.245, 0.749, 1.312], [5.094, 7.777, 5.17], [0.352, 2.609, 5.893], [4.375, 3.034, 7.341], [1.068, 9.685, 2.411]]}}, "run_times": ["melt and quench on the learned potential PET-MAD-S 1.6 (with VASP's single points, to correct its pressure), 6 runs (98 to 102 atoms): 5,065 to 6,998 s each on 4 vCPUs (AMD EPYC, Intel Xeon).", "r²SCAN+rVV10 relaxation in VASP, 6 runs (98 to 102 atoms): 529 to 1,727 s each on 16 vCPUs (AMD EPYC).", "r²SCAN response to a field in VASP, 4 runs (98 to 102 atoms): 1,824 to 3,160 s each on 16 vCPUs (AMD EPYC).", "r²SCAN response to a field in VASP (again, by damped steps, as the Born charges had missed their sum rule) (102 atoms): 3,031 s on 16 vCPUs (AMD EPYC).", "r²SCAN+rVV10 force constants in VASP, 4 runs (98 to 102 atoms): 533 to 814 s each on 16 vCPUs (AMD EPYC).", "r²SCAN+rVV10 elastic constants in VASP, 5 runs (98 to 102 atoms): 1,191 to 1,843 s each on 16 vCPUs (AMD EPYC).", "HSE06 levels in VASP, 4 runs (98 to 102 atoms): 253 to 538 s each on 16 vCPUs (AMD EPYC).", "r²SCAN optical spectrum in VASP, 4 runs (98 to 102 atoms): 941 to 1,057 s each on 16 vCPUs (AMD EPYC).", "r²SCAN+rVV10 elastic constants in VASP, with no result: 1,078 s on 16 vCPUs (AMD EPYC)."]}